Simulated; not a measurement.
{"formula": "Sc2Te3", "space_group": "R-3c", "property": "relaxed structure and formation energy", "method": {"name": "r²SCAN+rVV10", "program": "dft"}, "notes": ["A learned potential took the relaxation's first steps, and DFT finished it. No distortion of lower symmetry was looked for, except any that an order of spins or orbitals brings, so the crystal may be unstable against one.", "The values with spin–orbit coupling rest on a further run, with no atom moved. All the others leave it out.", "The hull is built from a list of measured and predicted phases of these elements, in the same method. Most of those were relaxed by a learned potential and then loosely by DFT, which in a few left the potential's cell as it was.", "In our tests the cohesive energies of 22 transition metals missed by 0.4 eV per atom on average, and a compound carries its elements' errors in proportion.", "The formation energy is relative to hcp Sc (ferromagnetic in r²SCAN+rVV10, unlike the real metal; the moments lower that metal by about 40 meV per Sc atom) and trigonal Te.", "Without spin–orbit coupling, a narrow gap in r²SCAN+rVV10 of a compound of Sb, Te, Hg or Tl can be too wide as well as too narrow.", "With spin–orbit coupling a gap in r²SCAN+rVV10 is usually too narrow, so it needn't be nearer the real one than the gap without."], "caution": "Some of these results are doubtful; see the notes after them.", "values": {"formation_energy_eV_per_atom": -1.405, "energy_above_hull_meV_per_atom": 37, "cohesive_energy_eV_per_atom": 4.59, "band_gap_eV": 0.6, "gap_is_direct": false, "least_direct_gap_eV": 0.65, "density_g_per_cm3": 5.22, "volume_Å3_per_atom": 30.06, "magnetic_order": "none", "formation_energy_with_spin_orbit_eV_per_atom": -1.396, "band_gap_with_spin_orbit_eV": 0.34, "least_direct_gap_with_spin_orbit_eV": 0.39, "dimensions_of_bonding": 3, "is_polar": false, "nearest_neighbours_Å": {"Sc–Te": 2.9}, "neighbours": {"Sc": "6 Te (3 at 2.90 and 3 at 2.93 Å) and 1 Sc at 3.57 Å [ScTe₆ octahedron, angles 87 to 94°]", "Te": "4 Sc (2 at 2.90 and 2 at 2.93 Å)"}, "lowest_mixture_of_other_formulas": [{"formula": "Sc5Te8", "space_group": "C2/m", "share_of_atoms": 0.65, "formation_energy_eV_per_atom": -1.357, "structure_is_from": "Alexandria"}, {"formula": "Sc3Te4", "space_group": "Pbam", "share_of_atoms": 0.35, "formation_energy_eV_per_atom": -1.455, "structure_is_by_analogy": true}], "energy_above_that_mixture_meV_per_atom": -14}, "measured": ["Measured on Sc2Te3 (phase not stated): cohesive energy 4.38 eV per atom (heats of formation).", "Measured on Sc2Te3 (hexagonal): density 5.29 g/cm³ (298 K).", "Measured on Sc2Te3 (phase not stated): density 5.29 g/cm³.", "Measured on Sc2Te3 (Fddd): volume 29.41 Å³/atom (298 K, diffraction)."], "structure": {"cell": {"a": 7.229, "c": 19.929}, "sites": [["Sc", "12c", 0, 0, 0.1605], ["Te", "18e", 0.3217, 0, 0.25]], "relaxed_in": "r²SCAN+rVV10", "before_relaxation": {"source": "a calculated one from the Alexandria database", "space_group": "R-3c", "cell": {"a": 7.267, "c": 20.05}, "sites": [["Sc", "12c", 0, 0, 0.1614], ["Te", "18e", 0.3228, 0, 0.25]]}}, "notes_on_the_results": {"notes": ["With a gap as narrow as this crystal's, r²SCAN+rVV10 can put the wrong valley lowest, as it does in Ge.", "Through its 6 Te, Sc shares a face with 1 Sc, edges with 3 Sc, and corners with 9 Sc (Sc–Te–Sc 127 to 133°).", "The crystal lies 37 meV per atom above another structure of this formula, a measured one (COD 9008008) in space group Fddd. That structure has a formation energy of −1.442 eV per atom and 29.8 Å³ per atom, and is listed with 20 atoms in its primitive cell. On its own mesh of k-points, that structure's gap is 0.2 eV in r²SCAN+rVV10 (a full calculation, which looks between those k-points, may find it up to 1 eV narrower, or closed).", "No moments survive from a start with parallel spins.", "The band gap is indirect, from Γ to the zone-boundary point k = (0, 0.5, 1). The least direct gap lies at Γ. Here k is in the reciprocal axes of the conventional cell."], "on_the_method": {"known_error": "On compounds with a large volume per atom in our tests, it missed measured formation enthalpies by 0.06 eV per atom and volumes by 1.7% on average. Its competing phases and elements may have used any of our builds. Put on one zero, their energies agreed within 0.13 meV per atom in nine of ten, but about one magnetic run in fifty ended in another state."}}, "run_times": {"relaxation_and_ground_state": ["The learned potential PET-MAD, first guess at the structure, which DFT may not use (10 atoms): 11 s on 4 vCPUs (AMD EPYC).", "r²SCAN+rVV10 single point, 4 runs (10 atoms): from 8 s (50 k-points) to 13 s (200 k-points) on 4 vCPUs (AMD EPYC), summing to 43 s.", "r²SCAN+rVV10 relaxation (10 atoms, 4×4×4 k-mesh, 5 steps): 7 s on 16 vCPUs (AMD EPYC).", "r²SCAN+rVV10 single point with band energies (10 atoms, 108 k-points, bands at 61 k-points): 10 s on 16 vCPUs (AMD EPYC).", "r²SCAN+rVV10 single point with band energies (10 atoms, 108 k-points, bands at 9 k-points): 10 s on 4 vCPUs (AMD EPYC).", "r²SCAN+rVV10+SOC single point with band energies, 2 runs (10 atoms, 50 k-points): 10 s (bands at 9 k-points) and 11 s (with a search for the band edges over many further k-points) on 16 vCPUs (AMD EPYC).", "Together these used 14 vCPU-minutes."]}}